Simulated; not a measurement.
{"formula": "Fr4ZnSb2", "space_group": "R-3m", "property": "Mössbauer parameters", "of": {"nucleus": "121Sb"}, "method": {"name": "r²SCAN+rVV10", "program": "dft", "known_error": "In our tests its isomer shifts missed 16 measured ones by 0.5 mm/s on average, and its quadrupole couplings missed 83 measured ones of various elements, three of them Sb's, by 10% in the median."}, "notes": ["The parameters are for atoms at rest. Velocities are for the γ ray of 37.13 keV. The coupling is eQVzz, for the ground level's tabulated quadrupole moment Q of −543 mb (Stone, IAEA, INDC(NDS)-0833, 2021).", "The isomer shift is against InSb, from the density at the nucleus by a straight line that is fitted to the measured shifts of 16 sites. In our tests that line put InSb itself at +0.47 mm/s, and not at zero. How well it ranks similar crystals hasn't been tested.", "Spin–orbit coupling is left out, which can move the gradients at and beside Sb. In our tests it moved some heavy elements' by next to nothing, and Bi's in Bi₂Se₃ by over half.", "The remaining notes are on the crystal's structure and ground state.", "Nearly all the compounds of Fr from which the hull is built are copies of like elements' compounds, so a missing competing phase is likelier than usual.", "Without spin–orbit coupling, a narrow gap in r²SCAN+rVV10 of a compound of Sb, Te, Hg or Tl can be too wide as well as too narrow."], "structure": {"cell": {"a": 6.528, "c": 30.432}, "sites": [["Fr", "6c", 0, 0, 0.2082], ["Fr", "6c", 0, 0, 0.3693], ["Zn", "3a", 0, 0, 0], ["Sb", "6c", 0, 0, 0.0812]], "relaxed_in": "r²SCAN+rVV10", "starting_structure": "a guess, made by putting other elements into a structure that a learned potential had relaxed, and scaling its cell"}, "values": {"sites": {"Sb": {"isomer_shift_mm_per_s": 0.53, "quadrupole_coupling_mm_per_s": -4.4, "Vzz_1e21_V_per_m2": 10.0, "asymmetry": 0, "Vzz_axis": "along c (towards a neighbouring Zn)"}}}, "ground_state": {"method": "r²SCAN+rVV10", "program": "dft", "energy_above_hull_meV_per_atom": 0, "magnetic_order": "none"}, "notes_on_the_results": {"notes": ["By Löwdin's projections, Sb's valence shell holds 1.81 s and 4.66 p electrons, of which the p orbital along the axis of Vzz holds 1.41 electrons, and the two across it 1.63 each on average. These counts move charge from anions to cations, so they compare only between sites with like neighbours, and to about 0.03 electron. In our tests such counts followed large changes of a gradient, but not always those of about 10%. In a few test crystals an s electron was worth about −19 mm/s of shift, and a p electron +1."]}, "run_times": {"this_property": ["r²SCAN+rVV10 single point with electric field gradients (7 atoms, 108 k-points): 64 s on 4 vCPUs (Intel Xeon).", "r²SCAN+rVV10 single point (7 atoms, 108 k-points): 83 s on 4 vCPUs (Intel Xeon).", "Together these used 9.8 vCPU-minutes."]}}